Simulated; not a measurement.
{"formula": "Ti2Ni4Al3", "space_group": "P-3m1", "property": "optical response and colour of a metal", "method": {"name": "r²SCAN", "program": "dft", "known_error": "In our tests on 21 metals, its reflectance near 633 nm missed the measured one by 4 percentage points in the median, but by 19 to 28 in copper, TiN and AuAl₂, and in an earlier test by 38 in VN."}, "notes": ["The spectrum is that of independent particles, without local fields or spin–orbit coupling. The free electrons' damping isn't calculated, but taken as 0.1 eV. The transitions between bands are smeared by 0.1 eV, and their lifetimes, which would smooth peaks and dips, are left out.", "A reflectance is a flat surface's at normal incidence, and the colour is that of its mirror reflection in daylight. They and ε are means over polarisations. The film is free-standing and has that mean ε, and the sunlight is AM1.5G. The sphere is far smaller than the wavelength, and a value for a range is a mean over photon energy.", "The lowest plasmon is taken as the first energy at which ε₁ rises through zero with an ε₂ under 2, or under 5 if that zero is sharp. The strongest peak of energy loss can lie far higher. Over 8 eV ε₁ often grazes zero, so the plasmon can be many eV wide, and another zero could have counted. Its energy hasn't been tested against measurement."], "structure": {"cell": {"a": 4.141, "c": 7.809}, "sites": [["Ti", "2d", "1/3", "2/3", 0.2133], ["Ni", "2c", 0, 0, 0.3462], ["Ni", "2d", "1/3", "2/3", 0.9014], ["Al", "1a", 0, 0, 0], ["Al", "2d", "1/3", "2/3", 0.5798]], "relaxed_in": "r²SCAN", "starting_structure": "a calculated one from the Alexandria database"}, "values": {"unscreened_plasma_energy_of_free_electrons_eV": 3.15, "polarisation_of_plasmon_and_onset": "none, as they are those of the mean ε", "lowest_plasmon_eV": 16.29, "interband_onset_eV": null, "reflectance_percent": {"450 nm": 50, "550 nm": 49, "633 nm": 48, "650 nm": 48}, "permittivity_at_633_nm": {"ε1": 8.0, "ε2": 19}, "interband_ε2": {"0.5 eV": 54, "0.75 eV": 40, "1 eV": 28, "1.25 eV": 20, "1.5 eV": 15, "2 eV": 19, "3 eV": 24, "5 eV": 7.9}, "colour_CIELAB": {"L*": 75, "a*": 2, "b*": -1, "C*": 2}, "sunlight_absorbed_by_an_opaque_piece_percent": 47, "daylight_through_a_10_nm_film_percent": 23, "width_of_hyperbolic_range_eV": 0.0, "absorption_of_a_small_sphere_in_water_um2_per_um3": {"400 to 700 nm": 10, "700 to 1350 nm": 6.2}, "mean_interband_ε2_from_800_to_2500_nm": 30}, "ground_state": {"method": "r²SCAN", "program": "dft", "energy_above_hull_meV_per_atom": 91, "magnetic_order": "none"}, "notes_on_the_results": {"notes": ["The free electrons' plasma energy is 3.15 eV (3.2 across c and 3.1 along c). The mean ε₁ first rises through zero at 1.32 eV, but with an ε₂ of 18 that is too damped to count as a plasmon. The lowest zero that is sharp, or has little loss, is the plasmon at 16.29 eV.", "Up to 8 eV, the mean ε₂ of the transitions between bands has a local peak of 24 at 3.0 eV. It is already over 1 at 0.3 eV, the lowest energy that is looked at, so no onset is given. A clear window, in which it stays under 1 just above the plasmon, is looked for only where the plasmon lies under 5 eV.", "At 633 nm, depending on the polarisation, it reflects 51% across c and 43% along c, a contrast of 8 points.", "The absorption of a small sphere of it in water has no strong, clear peak between 0.5 and 5 eV, but rises to 67 μm² per μm³ by 5 eV. The sphere's plasmon needs ε₁ near −3.5 and a small ε₂.", "From 1.28 eV to 1.47 eV, ε₁ is negative for one polarisation and positive for another, and that is the widest of several such stretches. But to count as hyperbolic it has to be larger in size than ε₂ in both, and no such range is 0.05 eV wide. Within that stretch it comes nearest at 1.34 eV, where ε is 2.0 + 16i across c and −2.3 + 22i along c."]}, "run_times": {"this_property": ["r²SCAN single point with independent-particle optics (9 atoms, 576 k-points, 122 bands, k·p interpolation between the k-points): 76 s on 4 vCPUs (AMD EPYC)."]}}